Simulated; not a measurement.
{"formula": "Ni3InN", "space_group": "Pm-3m", "property": "orbital make-up of the electronic states", "method": {"name": "r²SCAN, with Löwdin's projections of the states", "program": "our DFT code", "known_error": "In our tests on 61 crystals, our DFT code and VASP agreed within 0.05 eV on a centre and 1 point on a share nine times in ten, but another choice of orbitals often changes a share by 10 to 60% of itself, and typically moves a centre by 0.1 eV, or by 0.3 for an early metal's d and 0.7 for a metal's p."}, "notes": ["Our DFT code projects the states on free atoms' orbitals, made orthogonal by Löwdin's method, and our own script averages over energy, so counts and shares are approximate.", "A shell's centre is the mean energy of the middle 80% of its filled states, over all its element's atoms, and its marks are the means around their 10% and 90% points. Its count includes its share of the bonds, so a formally empty shell has one too.", "What a shell has below the lowest energy that is counted, as in the 2s bands of N, O and F, is left out, so its count can be short.", "Energies are from the Fermi level, and states are counted down to −12 eV, or −17 for In 5s. A shell may have gaps between its marks, so its centre is a mean and needn't be a level. Weight in a distant band can pull a mark far out, and the centre too.", "Densities of states are of both spins, and are converged to about 5%, except beside narrow peaks and in dips. Those at the Fermi level are averaged over about 0.1 eV, so beside a steep edge they take in its tail.", "The rest of the states lies in shells that aren't named, such as most elements' outer s, or in no orbital, as between the atoms. Most metals' empty p shells aren't projected on, so their neighbours' counts and shares take in part of that weight.", "These states are calculated without spin–orbit coupling, which would split In 5p."], "values": {"filled_shells": {"Ni 3d": {"electrons_per_atom": 8.8, "centre_eV": -2.08, "lower_mark_eV": -4.4, "upper_mark_eV": -0.8}, "In 5s": {"electrons_per_atom": 1.2, "centre_eV": -7.26, "lower_mark_eV": -9.1, "upper_mark_eV": -4.6}, "In 5p": {"electrons_per_atom": 2.4, "centre_eV": -4.04, "lower_mark_eV": -7.6, "upper_mark_eV": -1.8}, "N 2p": {"electrons_per_atom": 4.3, "centre_eV": -6.39, "lower_mark_eV": -8.3, "upper_mark_eV": -2.4}}, "states_at_the_fermi_level_per_eV_per_atom": 0.3, "mean_states_per_eV_per_atom_in_ranges_from_the_fermi_level": {"−1.5 to 0 eV": 1.3, "−0.3 to 0 eV": 0.52, "0 to 0.3 eV": 0.21, "0 to 1.5 eV": 0.32}, "shares_at_the_fermi_level_percent": {"Ni 3d": 70, "N 2p": 15, "In 5p": 6, "In 5s": 3, "the rest": 6}, "states_at_the_fermi_level_per_eV_per_atom_of_its_element": {"Ni 3d": 0.35, "In 5s": 0.048, "In 5p": 0.093, "N 2p": 0.23}}, "structure": {"cell": {"a": 3.837}, "sites": [["Ni", "3c", 0, 0.5, 0.5], ["In", "1a", 0, 0, 0], ["N", "1b", 0.5, 0.5, 0.5]], "relaxed_in": "r²SCAN", "starting_structure": "a calculated one from the Materials Project"}, "ground_state": {"method": "r²SCAN", "program": "our DFT code", "energy_above_hull_meV_per_atom": 0, "magnetic_order": "none"}, "notes_on_the_results": {"notes": ["Within 1.5 eV of the Fermi level the density of states, per eV and atom and averaged over about 0.1 eV, is highest (2.88) at −1.45 eV. It stays above half of that from −2.33 to −1.07 eV. Within 1.5 eV of the Fermi level it is lowest (0.19) at +0.25 eV."]}, "run_times": {"this_property": ["Our DFT code, r²SCAN single point with density of states (5 atoms, 9×9×9 k-mesh, 17×17×17 k-mesh for the density of states): 8 s on 4 vCPUs (AMD EPYC)."]}}